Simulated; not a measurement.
{"formula": "Rb3Sb2Br9", "space_group": "P-3m1", "property": "relaxed structure and ground state", "method": {"name": "LAK", "program": "VASP 6.6.1", "in_general": "The crystal is relaxed with density functional theory in VASP, a plane-wave PAW code, using LAK, a meta-GGA functional, with spin. DFT starts from a learned potential's guess (PET-MAD or PET-OMat) where that lies near the starting structure, and from the starting structure too where the guess goes far. A few collinear magnetic orders are tried wherever a moment survives, and the relaxation keeps the starting symmetry unless such an order lowers it. All this is at 0 K, for perfectly ordered crystals, without zero-point energy, spin–orbit coupling, a Hubbard U or long-range dispersion forces. VASP gives the energies, forces and stresses, and our own optimiser moves the atoms and the cell, with the stress corrected for the finite cutoff."}, "values": {"volume_Å3_per_atom": 37.08, "density_g_per_cm3": 3.9, "formation_energy_eV_per_atom": -1.25, "band_gap_eV": 2.2, "least_direct_gap_eV": 2.2, "magnetic_order": "none"}, "structure": {"cell": {"a": 7.833, "c": 9.77}, "sites": [["Rb", "1a", 0, 0, 0], ["Rb", "2d", "1/3", "2/3", 0.3259], ["Sb", "2d", "1/3", "2/3", 0.8024], ["Br", "3e", 0.5, 0, 0], ["Br", "6i", 0.1663, 0.8337, 0.6558]], "relaxed_in": "LAK", "starting_structure": "a calculated one from the Materials Project", "before_relaxation": {"space_group": "P-3m1", "cell": {"a": 7.853, "c": 9.705}, "sites": [["Rb", "1a", 0, 0, 0], ["Rb", "2d", "1/3", "2/3", 0.3326], ["Sb", "2d", "1/3", "2/3", 0.8093], ["Br", "3e", 0.5, 0, 0], ["Br", "6i", 0.1687, 0.8313, 0.6597]]}}, "notes_on_the_results": {"notes": ["Relaxed Rb₃Sb₂Br₉: space group P-3m1, 14 atoms in the primitive cell, 37.08 Å³ per atom, 3.90 g/cm³", "Neighbours: Rb1 has 12 Br (6 at 3.92 and 6 at 4.05 Å) [RbBr₁₂ cuboctahedron]. Rb2 has 12 Br (3 at 3.91, 6 at 3.92 and 3 at 3.94 Å) [RbBr₁₂ cuboctahedron]. Sb has 6 Br (3 at 2.68 and 3 at 2.97 Å). Br1 has 2 Sb at 2.97 Å (180° apart) and 4 Rb (2 at 3.91 and 2 at 3.92 Å). Br2 has 1 Sb at 2.68 Å and 4 Rb (2 at 3.92, 1 at 3.94 and 1 at 4.05 Å).", "Formation energy: −1.250 eV per atom, from bcc Rb (space group Im-3m), rhombohedral Sb (space group R-3m) and solid Br₂ (space group Cmce).", "Magnetism: no moments survive from a start with parallel spins.", "Band gap (LAK): 2.20 eV, direct, at Γ. The conduction bands are as low at a point near k = (0, 0.26, 0.35), to within 0.01 eV. Here k is in the reciprocal axes of the conventional cell."]}, "run_times": {"this_calculation": ["VASP, LAK single point (14 atoms, 18 k-points, spin-polarised, light settings): 6.6 min on 4 vCPUs (AMD EPYC).", "The learned potential PET-OMat, finite-difference Hessian to precondition DFT's relaxation, 2 runs (14 atoms): 9 to 11 s each on 4 vCPUs (AMD EPYC).", "VASP, LAK relaxation, 2 runs (14 atoms): 5.4 min (36 k-points, 3 steps) and 7.1 min (18 k-points, 5 steps) on 16 vCPUs (AMD EPYC).", "VASP, LAK single point with band energies (14 atoms, 18 k-points, bands at 77 k-points): 10 min on 16 vCPUs (AMD EPYC).", "Together these used 6.5 vCPU-hours."]}}